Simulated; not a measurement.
{"formula": "RhBi", "space_group": "P6_3/mmc", "property": "surface energy and work function", "of": {"face": "(1 0 -1 0)", "termination": "Bi, with 2 Rh at 1.19 Å beneath it as cut"}, "method": {"name": "r²SCAN on a slab", "program": "dft", "known_error": "In our r²SCAN tests, work functions were 0.2 eV too low on average and up to 0.7 (37 faces of 16 crystals), and five elements' mean surface energies within 21% of measurement; compounds' are untested."}, "notes": ["The surface stress is rough: in our test on one face of a metal, it went from 0.8 to 1.9 N/m with the mesh and the thickness.", "The cut breaks 17.0 Rh–Bi (2.78 Å) bonds per nm², for the two new faces together.", "The slab is bare and stoichiometric. A learned potential (PET-OMat) chose its cut and starting positions, from which r²SCAN relaxed it. A reconstruction may have been missed, and no other thickness was tried.", "The values leave out spin–orbit coupling."], "values": {"surface_energy_J_per_m2": 0.84, "work_function_eV": 4.37, "tensile_surface_stress_averaged_over_directions_N_per_m": 0.1, "outer_atoms_move_out_from_slab_middle_A": {"Bi": -0.11}}, "structure": {"cell": {"a": 4.13, "c": 5.691}, "sites": [["Rh", "2a", 0, 0, 0], ["Bi", "2c", "1/3", "2/3", 0.25]], "relaxed_in": "r²SCAN", "starting_structure": "a measured one from the Crystallography Open Database", "slab": {"atoms": 16, "thickness_A": 14.3, "surface_cell": {"a": 4.13, "b": 5.69, "gamma": 90.0}}}, "ground_state": {"method": "r²SCAN", "program": "dft", "energy_above_hull_meV_per_atom": 0, "magnetic_order": "none"}, "run_times": {"this_property": ["The learned potential PET-OMat, first guess at the structure, which DFT may not use (4 atoms): 11 s on 4 vCPUs (AMD EPYC).", "The learned potential PET-OMat, screening and relaxations of candidate slabs, 3 runs (at most 112 atoms): from 20 s (1 face) to 1.7 min (13 faces) on 16 vCPUs (AMD EPYC), summing to 2.4 min.", "r²SCAN relaxation in a fixed cell, 4 runs (cell with vacuum): from 12 s (12 atoms, 81 k-points, 5 steps) to 96 s (40 atoms, 30 k-points, 6 steps) on 16 vCPUs (AMD EPYC), summing to 2.8 min.", "r²SCAN single point, 5 runs: from 16 s (8 atoms, 1,344 k-points) to 72 s (40 atoms, 56 k-points, cell with vacuum) on 16 vCPUs (AMD EPYC), summing to 3.2 min.", "r²SCAN single point, 3 runs: from 11 s (4 atoms, 2,352 k-points) to 36 s (4 atoms, 2,660 k-points) on 4 vCPUs (AMD EPYC), summing to 74 s.", "Together these used 2.3 vCPU-hours.", "These runs were for 4 cuts of its faces together."]}}